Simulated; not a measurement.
{"formula": "Ca3AuSi2", "space_group": "P2_1/c", "property": "Mössbauer parameters", "of": {"nucleus": "197Au"}, "method": {"name": "r²SCAN", "program": "dft", "known_error": "Those of linear gold(I) were 11 to 38% too small, and those of square-planar gold(III) up to 1.9 mm/s off, most of all where the measured one is near zero."}, "notes": ["Spin–orbit coupling is left out, which can move the gradients at and beside Au. In our tests it moved some heavy elements' by next to nothing, and Bi's in Bi₂Se₃ by over half.", "Where the asymmetry is near 1, the signs and Vzz's axis say little.", "The line was fitted to shifts from −1.47 to +2.45 mm/s, so one outside that range may be further off."], "structure": {"cell": {"a": 5.853, "b": 10.808, "c": 9.933, "beta": 105.81}, "sites": [["Ca", "4e", 0.1672, 0.2321, 0.345], ["Ca", "4e", 0.2272, 0.6047, 0.9733], ["Ca", "4e", 0.3057, 0.5375, 0.608], ["Au", "4e", 0.3895, 0.7031, 0.2865], ["Si", "4e", 0.1575, 0.5088, 0.2803], ["Si", "4e", 0.3201, 0.131, 0.6299]], "relaxed_in": "r²SCAN", "starting_structure": "a calculated one from the Alexandria database"}, "values": {"sites": {"Au": {"isomer_shift_mm_per_s": null, "quadrupole_splitting_mm_per_s": -4.92, "Vzz_1e21_V_per_m2": -41.7, "asymmetry": 0.84, "Vzz_axis": "towards a neighbouring Si"}}}, "ground_state": {"method": "r²SCAN", "program": "dft", "energy_above_hull_meV_per_atom": 80, "magnetic_order": "none"}, "notes_on_the_results": {"notes": ["The parameters are for atoms at rest. Velocities are for the γ ray of 77.3 keV. The splitting has the sign of eQVzz, for the ground level's tabulated quadrupole moment Q of +547 mb (Stone, IAEA, INDC(NDS)-0833, 2021).", "At Au the isomer shift comes out as +5.30 mm/s.", "By Löwdin's projections in the DFT code, Au's d orbitals hold 9.60 electrons, and dxy + dx²−y² − (dxz + dyz)/2 − dz² is +0.13, with z along the axis of Vzz. These counts move charge from anions to cations, so they compare only between sites with like neighbours, and to about 0.03 electron. A positive imbalance makes Vzz more positive, but uneven p orbitals, which aren't counted, often outweigh it.", "The isomer shift is against a source in Pt, from the density at the nucleus by a straight line that is fitted to the measured shifts of 12 sites. It misses those by nearly a fifth of their range, so the shift isn't given as a value."]}, "run_times": {"this_property": ["r²SCAN single point with electric field gradients (24 atoms, 320 k-points): 66 s on 16 vCPUs (Intel Xeon).", "r²SCAN single point with electric field gradients on a coarser k-mesh as a check (24 atoms, 160 k-points): 3.6 min on 4 vCPUs (Intel Xeon).", "r²SCAN single point (24 atoms, 160 k-points): 61 s on 16 vCPUs (Intel Xeon).", "Together these used 48 vCPU-minutes."]}}